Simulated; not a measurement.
{"formula": "Cs4Na2BiSb", "space_group": "P-6m2", "property": "Bader charges", "method": {"name": "r²SCAN+rVV10, with Bader's analysis of the density", "program": "our DFT code", "known_error": "In our tests on over 100 crystals, our DFT code's and VASP's mean charges of an element differed by 0.01 e in the median, and by about 0.3 e at most, in perchlorates, where our DFT code's match a calculation with all the electrons."}, "notes": ["A Bader charge is not an oxidation state: in a salt it's usually smaller, and in an alloy it also counts how the atoms share the space.", "Our own script averages the atoms' charges, and gives any maximum of the density on a bond between two like atoms of a non-metal or metalloid to those atoms.", "The values leave out spin–orbit coupling.", "The remaining notes are on the crystal's structure and ground state.", "The ground state's two gaps alone don't show whether spin–orbit coupling has inverted the bands.", "Without spin–orbit coupling, the gap in r²SCAN+rVV10 of a compound of Pb, Bi or Po can be far wider than the real one, as it is in PbTe and Bi₂Te₃.", "With spin–orbit coupling a gap in r²SCAN+rVV10 is usually too narrow, unless the bands are inverted, so it needn't be nearer the real one than the gap without."], "values": {"mean_charges_e": {"Cs": 0.62, "Na": 0.75, "Bi": -1.96, "Sb": -2.0}, "mean_basin_volumes_Å3": {"Cs": 43.8, "Na": 14.8, "Bi": 76.5, "Sb": 74.1}}, "structure": {"cell": {"a": 5.81, "c": 12.424}, "sites": [["Cs", "2g", 0, 0, 0.3378], ["Cs", "2h", "1/3", "2/3", 0.1665], ["Na", "1e", "2/3", "1/3", 0], ["Na", "1f", "2/3", "1/3", 0.5], ["Bi", "1a", 0, 0, 0], ["Sb", "1d", "1/3", "2/3", 0.5]], "relaxed_in": "r²SCAN+rVV10", "starting_structure": "a calculated one from the Open Quantum Materials Database"}, "ground_state": {"method": "r²SCAN+rVV10", "program": "our DFT code", "energy_above_hull_meV_per_atom": 1, "magnetic_order": "none"}, "notes_on_the_results": {"notes": ["The basins leave out 2% of the cell, where the density is under 0.001 electrons per bohr³."]}, "run_times": {"this_property": ["Our DFT code, r²SCAN+rVV10 single point with Bader charges (8 atoms, 147 k-points): 36 s on 4 vCPUs (Intel Xeon)."]}}